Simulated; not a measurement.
{"material": "amorphous Sn₅₂Ga₂₇In₁₁Zn₁₀ oxide", "nominal_atomic_percent": {"Ga": 9.96, "In": 4.06, "O": 63.1, "Sn": 19.19, "Zn": 3.69}, "how_its_cells_were_made": "The learned potential PET-MAD-S 1.6 cooled 6 melts of about 99 atoms (starting temperature 3100 to 3800 K) at 69 to 84 K/ps, with its pressure corrected to DFT's, to 45% of their starting temperature, and then to 300 K in a few ps. VASP, in r²SCAN+rVV10 without spin, then relaxed each glass's atoms and volume at 0 K. Springs kept the hot anions from pairing. So fast a quench leaves more disorder than a real glass has, and the composition may really crystallise or unmix.", "cell": "Number 5 of 6. One cell's values scatter about the glass's.", "atoms_in_the_cell": {"Ga": 10, "In": 4, "O": 62, "Sn": 19, "Zn": 3}, "structure": {"method": "A learned potential's quench, last relaxed in r²SCAN+rVV10 by our DFT code.", "cubic_cell_side_angstrom": 10.689, "positions_angstrom": {"Ga": [[4.95, 4.9, 4.92], [1.33, 0.7, 8.98], [7.44, 1.51, 0.5], [2.72, 8.38, 9.13], [8.26, 8.57, 1.65], [7.16, 6.09, 6.89], [9.76, 4.78, 1.59], [3.65, 10.33, 3.02], [6.71, 3.12, 8.62], [3.98, 8.07, 6.03]], "In": [[6.47, 8.66, 4.12], [9.94, 9.43, 10.07], [2.16, 6.17, 3.93], [4.43, 5.72, 8.36]], "O": [[10.38, 3.26, 0.69], [6.91, 2.14, 7.05], [4.2, 3.42, 4.08], [0.38, 0.43, 10.57], [1.29, 7.13, 7.91], [9.83, 5.26, 9.19], [9.67, 8.03, 5.8], [10.2, 9.22, 1.64], [10.26, 1.42, 8.39], [4.17, 9.05, 10.31], [0.49, 7.33, 3.37], [8.45, 5.51, 5.68], [6.08, 3.25, 1.23], [7.76, 7.23, 8.23], [8.11, 5.2, 0.94], [8.04, 10.4, 0.02], [6.43, 1.3, 4.53], [3.88, 6.25, 10.37], [0.54, 5.79, 0.99], [7.77, 10.23, 5.6], [5.55, 5.18, 6.63], [9.76, 9.27, 8.05], [2.92, 1.43, 9.65], [5.45, 5.99, 2.05], [1.92, 4.4, 2.82], [4.28, 1.2, 6.96], [2.14, 9.71, 2.1], [2.91, 0.76, 4.28], [4.03, 7.7, 7.84], [10.28, 0.89, 3.34], [7.61, 9.85, 2.85], [8.04, 2.68, 9.85], [6.63, 4.14, 4.24], [4.97, 9.58, 5.46], [6.62, 9.89, 8.02], [1.29, 8.35, 10.32], [1.91, 9.78, 8.17], [2.83, 7.06, 2.06], [1.15, 2.99, 5.13], [5.8, 1.02, 10.34], [0.73, 5.84, 5.52], [7.71, 1.83, 2.31], [8.99, 7.7, 0.13], [6.47, 8.27, 0.64], [1.85, 1.64, 7.33], [6.3, 5.52, 9.67], [2.33, 8.75, 5.61], [10.28, 3.69, 7.19], [8.04, 7.32, 3.2], [7.7, 4.4, 7.74], [1.36, 3.83, 9.35], [0.43, 10.61, 5.91], [1.84, 1.97, 1.82], [3.54, 3.6, 0.65], [4.79, 8.88, 2.84], [4.94, 3.53, 8.98], [4.01, 6.51, 4.86], [9.04, 2.11, 5.25], [9.32, 4.86, 3.33], [6.76, 7.67, 5.93], [4.59, 1.06, 2.23], [2.91, 4.54, 7.35]], "Sn": [[0.09, 1.84, 6.34], [5.8, 2.47, 3.05], [4.55, 7.68, 1.2], [2.33, 2.61, 3.68], [9.71, 6.5, 4.46], [8.4, 0.69, 3.87], [1.63, 4.01, 0.76], [6.0, 0.45, 6.37], [7.93, 3.58, 5.88], [0.65, 8.77, 6.76], [8.2, 6.16, 9.88], [9.99, 3.23, 9.29], [1.05, 7.78, 1.5], [6.14, 9.78, 9.99], [0.92, 5.21, 7.48], [8.14, 8.82, 7.0], [5.13, 4.78, 0.46], [0.65, 0.31, 1.84], [3.36, 2.64, 8.11]], "Zn": [[4.03, 1.63, 0.48], [7.32, 5.51, 2.74], [2.64, 0.14, 6.09]]}}, "density": {"method": "The volume that VASP's r²SCAN+rVV10 gave after the learned potential's quench.", "known_error": "It was 4% from the measured density (root mean square) in 45 oxide glasses and dense films.", "g_per_cm3": 6.25}, "thermal_conductivity": {"method": "Calculated by the harmonic theory of Allen and Feldman, in r²SCAN+rVV10 without spin, by our plane-wave PAW DFT code. That relaxed the cell's atoms again at its volume, to 0.003 eV/Å, and found its force constants by perturbation theory, at 500 eV and Γ. They were interpolated to 4×4×4 wavevectors, with the long-ranged forces of the Born charges. A mode's diffusivity sums its couplings to the others by the heat flux, and we gave that sum's delta function a Gaussian's standard deviation of 1.1 meV, which is four spacings of the lower half of the modes. The modes have Bose–Einstein statistics, and the structure is frozen at every temperature. Anharmonicity, the long free paths of sound waves, any electrons' heat and a film's interfaces are left out.", "known_error": "It usually reads low, and it failed its check on films. For about 55 bulk oxide glasses at room temperature, it gave a median 0.8 of the measured value, and 0.65 to 1.1 for eight in ten. About a quarter of those were measured as diffusivities, which we multiplied by our own heat capacities. For 19 oxide and nitride films the median was 0.8 too, but that range was 0.5 to 1.6, and it predicted the changes between one laboratory's films no better than assuming none. In–Zn and In–Ga–Zn oxides read 0.45 to 0.75, and no oxide of Hf or Zr could be checked. Other temperatures are nearly unchecked, and the cold values can be much lower still, as Si₃N₄'s was at 100 K.", "at_300_k_w_per_m_k": 0.821, "along_x_y_and_z_at_300_k_w_per_m_k": [0.803, 0.808, 0.851], "by_temperature_w_per_m_k": {"100 K": 0.453, "150 K": 0.601, "200 K": 0.701, "250 K": 0.771, "300 K": 0.821, "400 K": 0.882, "500 K": 0.915, "600 K": 0.935}}, "dielectric_response": {"method": "Perturbation theory in r²SCAN+rVV10 by our DFT code, on a shifted 2×2×2 mesh, with the ions' part from the harmonic modes at Γ. One soft mode can dominate that part in a cell.", "known_error": "These weren't themselves checked against measurements. In 356 oxide cells both constants were a median 2% above those of a method in VASP, whose static constant erred by about 25% against measured oxides. That one was 1.6 to 1.8 times too high for five of nine films with much La or Zr, and only 0.4 to 0.6 of the four highest measured constants, those of Nb₂O₅, SrTa₂O₆, LaLuO₃ and a bismuth borate.", "electronic_dielectric_constant": 4.17, "static_dielectric_constant": 15.3, "mean_born_charges_e": {"Ga": 3.03, "In": 3.32, "O": -2.07, "Sn": 4.09, "Zn": 2.29}}, "run_times": ["r²SCAN+rVV10 relaxation, perturbation theory with a field and Allen–Feldman sums in our DFT code (98 atoms): 697 s on 16 vCPUs (AMD EPYC)."]}